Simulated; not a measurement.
{"material": "Sb(0001) on Mo₂C(111) (ζ-Fe₂N structure)", "family": "metal films on conducting carbides and nitrides", "design": {"metal": "Sb(0001)", "substrate": "Mo2C(111)"}, "interface": "Sb(0001) on Mo₂C(111) (ζ-Fe₂N structure)", "metal_structure": "α-arsenic", "model": "A clean film on a clean face, at 0 K. It is strained to a common cell with at least six of its atoms to a layer, and never to a smaller one or a multiple of that, even where the two lattices match, so it usually meets the face at many different sites. The work of adhesion is the work to part them, or twice the metal's surface energy if that is less. The contact angle follows from it by the Young–Dupré equation.", "method": "r²SCAN+rVV10 with PAW at 450 eV, in the DFT code. The learned potential PET-MAD searched for the face's reconstruction and the film's placing, and DFT relaxed the lowest that it found, with the ceramic's lower half held and the film's outer layers rigid. There is no dipole correction. Each material's crystal and surface energy, and an insulator's band edges, were calculated once beforehand, and aren't among this design's timed runs.", "check_against_measurements": {"summary": "The work of adhesion was compared with published wetting, mostly read at second hand (Samsonov 1980, Xiao 1996, Nicholas 1998, Frage 2002, and others). Nearly all is of liquid drops, whose works were divided by 0.78, the median ratio of the liquids' measured tensions to the calculated surface energies. Only six pairs on these crystals were scored, too few for a verdict. Changes between Ag, Cu, Co and Ni on TiN were 0.89 J/m² off, against 1.68 for predicting none. The one change of substrate was 2.7 J/m² off, against a single doubtful angle for Co on ZrN, so the least change is supported only for a change of metal. On TiN and TiC, Ag, Cu, Co and Sn came out 0.5 to 1.2 J/m² too high. Pairs that reacted in the laboratory or were disputed were left out, though some are allowed here, such as Co on TiC. The angle was not scored, and the height is unchecked. Those six are all on the rock salt structure. Two that were found later, Cu on Mo₂C and Ag on Ti₂SnC, were missed by 0.1 and 0.2 J/m². The second was calculated to wet fully, so its value is just twice silver's surface energy. The other structures are unchecked, as are films of Sb, Bi and compounds.", "properties": {"work of adhesion": {"bar": "missed, with an error in a change of 1.30 J/m² where at most 0.45 was allowed, on 4 independent changes where 8 were needed", "least_change_taken_as_resolved": "1.5 J/m²"}}}, "known_limit": "The work to part is the strained film's, while the metal's surface energy is the unstrained one. The contact angle, the cap on the work of adhesion and any interface energy therefore mix the two, and may be biased where the strain changes the film's area by over 5%, as it does in this cell. The size of that bias wasn't calculated.", "warnings": ["To fit the cell, the film is strained by over 7% in one direction, far more than a thick film would hold. The work to part is that strained film's, while the metal's surface energy, which sets the contact angle and caps the work of adhesion, is the unstrained one."], "caution": "Some of these results are doubtful; see the notes after them.", "work_of_adhesion_J_per_m2": 0.6, "work_to_part_J_per_m2": 1.89, "work_to_part_before_sides_relax_J_per_m2": 3.35, "work_to_part_by_PET_MAD_J_per_m2": 1.36, "given_back_as_sides_relax_J_per_m2": {"film": 1.11, "ceramic": 0.36}, "contact_angle_degrees": 0, "metal_surface_energy_J_per_m2": 0.3, "ceramic_surface_energy_mean_of_both_faces_J_per_m2": 3.09, "first_layer_above_highest_ceramic_atom_angstrom": 1.29, "first_layer_to_nearest_ceramic_atom": {"Sb–Mo": {"least_angstrom": 2.64, "mean_angstrom": 2.73, "film_atoms": 10, "film_atoms_near_the_least": 10, "near_means_within_angstrom": 0.35}, "Sb–C": {"least_angstrom": 2.73, "mean_angstrom": 3.15, "film_atoms": 10, "film_atoms_near_the_least": 4, "near_means_within_angstrom": 0.35}}, "in_the_top_angstrom_of_a_cell_of_the_bare_face": "3 Mo and 2 C", "area_angstrom2": 146.9, "film_principal_strains": [-0.0155, -0.0799], "angle_as_laid_between_film_shortest_in_plane_bond_and_face_shortest_repeat_degrees": 0.0, "k_mesh": [3, 2, 1], "crystals": ["Mo₂C is indexed in Pbcn, with a = 4.718 Å, b = 6.040 Å, c = 5.197 Å, as DFT relaxed it. It started from the Materials Project's entry mp-1552, which PET-MAD relaxed first.", "Sb is indexed in R-3m, with a = 4.328 Å, c = 11.344 Å, as DFT relaxed it. It started from the Crystallography Open Database's entry 9009655, which PET-MAD relaxed first."], "structure_relaxed_by_PET_MAD": {"cell_angstrom": [[3.848, 6.978, 0.0], [-17.211, 6.978, 0.0], [0.0, 0.0, 31.401]], "elements": ["Mo", "Mo", "Mo", "Mo", "Mo", "Mo", "Mo", "Mo", "Mo", "C", "C", "C", "C", "C", "C", "Mo", "Mo", "Mo", "Mo", "Mo", "Mo", "C", "C", "C", "C", "C", "C", "Mo", "Mo", "Mo", "Mo", "Mo", "Mo", "Mo", "Mo", "Mo", "Mo", "Mo", "Mo", "Mo", "Mo", "Mo", "Mo", "Mo", "Mo", "C", "C", "C", "C", "C", "C", "Mo", "Mo", "Mo", "Mo", "Mo", "Mo", "C", "C", "C", "C", "C", "C", "Mo", "Mo", "Mo", "Mo", "Mo", "Mo", "Mo", "Mo", "Mo", "Mo", "Mo", "Mo", "Mo", "Mo", "Mo", "Mo", "Mo", "Mo", "C", "C", "C", "C", "C", "C", "Mo", "Mo", "Mo", "Mo", "Mo", "Mo", "C", "C", "C", "C", "C", "C", "Mo", "Mo", "Mo", "Mo", "Mo", "Mo", "Mo", "Mo", "Mo", "Sb", "Sb", "Sb", "Sb", "Sb", "Sb", "Sb", "Sb", "Sb", "Sb", "Sb", "Sb", "Sb", "Sb", "Sb", "Sb", "Sb", "Sb", "Sb", "Sb", "Sb", "Sb", "Sb", "Sb", "Sb", "Sb", "Sb", "Sb", "Sb", "Sb", "Sb", "Sb", "Sb", "Sb", "Sb", "Sb", "Sb", "Sb", "Sb", "Sb", "Sb", "Sb", "Sb", "Sb", "Sb", "Sb", "Sb", "Sb", "Sb", "Sb", "Sb", "Sb", "Sb", "Sb", "Sb", "Sb", "Sb", "Sb", "Sb", "Sb"], "positions_angstrom": [[-7.443, 7.814, 5.5], [-14.463, 7.814, 5.5], [-0.423, 7.814, 5.5], [-4.638, 7.441, 6.064], [-11.657, 7.441, 6.064], [2.382, 7.441, 6.064], [-12.604, 12.465, 6.278], [-2.413, 5.487, 6.278], [-9.433, 5.487, 6.278], [-6.003, 9.079, 6.064], [-13.023, 9.079, 6.064], [-2.832, 2.102, 6.064], [-11.465, 5.328, 6.086], [2.575, 5.328, 6.086], [-4.445, 5.328, 6.086], [-9.642, 12.239, 6.608], [0.549, 5.262, 6.608], [-6.471, 5.262, 6.608], [-7.503, 10.36, 6.91], [-14.523, 10.36, 6.91], [-4.332, 3.382, 6.91], [-9.584, 10.195, 6.891], [0.608, 3.217, 6.891], [-6.412, 3.217, 6.891], [-14.968, 6.743, 7.039], [-0.928, 6.743, 7.039], [-7.948, 6.743, 7.039], [-4.608, 10.121, 7.264], [-11.628, 10.121, 7.264], [-1.436, 3.144, 7.264], [-9.464, 8.181, 7.472], [-16.483, 8.181, 7.472], [-2.444, 8.181, 7.472], [-6.464, 7.887, 8.03], [-13.484, 7.887, 8.03], [0.555, 7.887, 8.03], [-11.351, 6.031, 8.271], [2.688, 6.031, 8.271], [-4.332, 6.031, 8.271], [-11.624, 12.717, 8.809], [-1.433, 5.739, 8.809], [-8.453, 5.739, 8.809], [-9.413, 10.786, 9.06], [0.778, 3.809, 9.06], [-6.242, 3.809, 9.06], [-9.906, 7.17, 9.286], [-16.926, 7.17, 9.286], [-2.886, 7.17, 9.286], [-11.492, 10.659, 9.286], [-1.3, 3.682, 9.286], [-8.32, 3.682, 9.286], [-6.55, 10.526, 9.51], [-13.57, 10.526, 9.51], [-3.379, 3.549, 9.51], [-4.305, 8.641, 9.896], [-11.32, 8.63, 9.865], [-1.134, 1.66, 9.886], [-6.384, 8.5, 10.065], [-13.391, 8.499, 10.072], [-3.209, 1.511, 10.068], [-11.836, 4.972, 10.084], [2.176, 4.975, 10.082], [-4.83, 4.99, 10.06], [-8.457, 8.349, 10.293], [-15.476, 8.376, 10.22], [-1.434, 8.358, 10.256], [-13.253, 6.446, 10.56], [0.76, 6.445, 10.599], [-6.249, 6.466, 10.586], [-10.388, 6.129, 11.072], [-13.571, 13.095, 11.025], [-3.361, 6.116, 11.037], [-11.32, 11.277, 11.299], [-1.133, 4.318, 11.307], [-8.189, 4.313, 11.311], [-8.381, 10.954, 11.893], [1.778, 3.955, 11.925], [-5.234, 3.949, 11.841], [-6.214, 9.072, 12.108], [-13.259, 9.006, 12.09], [-3.063, 2.07, 12.095], [-9.851, 12.378, 12.363], [0.308, 5.427, 12.414], [-6.703, 5.395, 12.367], [-8.304, 8.943, 12.334], [-15.331, 8.888, 12.285], [-1.301, 8.926, 12.313], [-10.346, 8.768, 12.568], [-0.183, 1.757, 12.419], [-3.343, 8.757, 12.455], [-15.235, 6.868, 12.668], [-1.168, 6.902, 12.872], [-8.183, 6.888, 12.776], [-10.232, 6.741, 13.119], [3.803, 6.772, 13.086], [-3.238, 6.791, 13.082], [-4.775, 10.174, 13.096], [-11.86, 10.174, 13.013], [-1.602, 3.165, 13.079], [-12.289, 6.606, 13.265], [1.801, 6.586, 13.338], [-5.251, 6.602, 13.237], [-10.014, 4.734, 13.607], [-13.161, 11.704, 13.48], [-3.042, 4.7, 13.421], [-10.562, 11.406, 14.067], [-0.293, 4.29, 14.051], [-7.232, 4.331, 14.033], [-16.925, 15.38, 14.812], [-8.206, 11.782, 15.479], [-11.266, 14.205, 15.375], [-15.066, 19.894, 15.586], [-3.169, 9.247, 16.102], [-4.814, 12.626, 15.905], [-6.761, 15.954, 15.379], [-15.082, 10.458, 14.826], [-1.045, 11.834, 15.454], [-6.91, 8.444, 14.755], [-16.619, 17.795, 17.883], [-8.716, 14.325, 16.806], [-14.011, 17.078, 16.733], [-18.041, 15.348, 17.642], [-4.293, 10.918, 18.158], [-5.486, 14.777, 17.708], [-12.285, 11.689, 16.231], [-14.488, 14.26, 16.004], [-5.285, 7.412, 16.871], [-7.121, 9.94, 17.772], [-17.01, 13.209, 20.609], [-10.511, 9.72, 20.609], [-12.798, 13.209, 20.609], [-15.086, 16.697, 20.609], [-4.011, 6.231, 20.609], [-6.299, 9.72, 20.609], [-8.587, 13.209, 20.609], [-10.874, 16.697, 20.609], [-2.087, 9.72, 20.609], [-4.375, 13.209, 20.609], [-17.131, 15.534, 22.12], [-10.632, 12.046, 22.12], [-12.92, 15.534, 22.12], [-15.207, 19.023, 22.12], [-4.132, 8.557, 22.12], [-6.42, 12.046, 22.12], [-8.708, 15.534, 22.12], [-14.844, 12.046, 22.12], [-2.208, 12.046, 22.12], [-8.344, 8.557, 22.12], [-17.253, 17.86, 24.391], [-10.753, 14.372, 24.391], [-13.041, 17.86, 24.391], [-19.177, 14.372, 24.391], [-4.254, 10.883, 24.391], [-6.541, 14.372, 24.391], [-12.677, 10.883, 24.391], [-14.965, 14.372, 24.391], [-6.178, 7.394, 24.391], [-8.465, 10.883, 24.391], [-17.01, 13.209, 25.901], [-10.511, 9.72, 25.901], [-12.798, 13.209, 25.901], [-15.086, 16.697, 25.901], [-4.011, 6.231, 25.901], [-6.299, 9.72, 25.901], [-8.587, 13.209, 25.901], [-10.874, 16.697, 25.901], [-2.087, 9.72, 25.901], [-4.375, 13.209, 25.901]]}, "structure_relaxed_by_DFT": {"cell_angstrom": [[3.848, 6.978, 0.0], [-17.211, 6.978, 0.0], [0.0, 0.0, 31.401]], "elements": ["Mo", "Mo", "Mo", "Mo", "Mo", "Mo", "Mo", "Mo", "Mo", "C", "C", "C", "C", "C", "C", "Mo", "Mo", "Mo", "Mo", "Mo", "Mo", "C", "C", "C", "C", "C", "C", "Mo", "Mo", "Mo", "Mo", "Mo", "Mo", "Mo", "Mo", "Mo", "Mo", "Mo", "Mo", "Mo", "Mo", "Mo", "Mo", "Mo", "Mo", "C", "C", "C", "C", "C", "C", "Mo", "Mo", "Mo", "Mo", "Mo", "Mo", "C", "C", "C", "C", "C", "C", "Mo", "Mo", "Mo", "Mo", "Mo", "Mo", "Mo", "Mo", "Mo", "Mo", "Mo", "Mo", "Mo", "Mo", "Mo", "Mo", "Mo", "Mo", "C", "C", "C", "C", "C", "C", "Mo", "Mo", "Mo", "Mo", "Mo", "Mo", "C", "C", "C", "C", "C", "C", "Mo", "Mo", "Mo", "Mo", "Mo", "Mo", "Mo", "Mo", "Mo", "Sb", "Sb", "Sb", "Sb", "Sb", "Sb", "Sb", "Sb", "Sb", "Sb", "Sb", "Sb", "Sb", "Sb", "Sb", "Sb", "Sb", "Sb", "Sb", "Sb", "Sb", "Sb", "Sb", "Sb", "Sb", "Sb", "Sb", "Sb", "Sb", "Sb", "Sb", "Sb", "Sb", "Sb", "Sb", "Sb", "Sb", "Sb", "Sb", "Sb", "Sb", "Sb", "Sb", "Sb", "Sb", "Sb", "Sb", "Sb", "Sb", "Sb", "Sb", "Sb", "Sb", "Sb", "Sb", "Sb", "Sb", "Sb", "Sb", "Sb"], "positions_angstrom": [[-7.443, 7.814, 5.5], [-14.463, 7.814, 5.5], [-0.423, 7.814, 5.5], [-4.638, 7.441, 6.064], [-11.657, 7.441, 6.064], [2.382, 7.441, 6.064], [-12.604, 12.465, 6.278], [-2.413, 5.487, 6.278], [-9.433, 5.487, 6.278], [-6.003, 9.079, 6.064], [-13.023, 9.079, 6.064], [-2.832, 2.102, 6.064], [-11.465, 5.328, 6.086], [2.575, 5.328, 6.086], [-4.445, 5.328, 6.086], [-9.642, 12.239, 6.608], [0.549, 5.262, 6.608], [-6.471, 5.262, 6.608], [-7.503, 10.36, 6.91], [-14.523, 10.36, 6.91], [-4.332, 3.382, 6.91], [-9.584, 10.195, 6.891], [0.608, 3.217, 6.891], [-6.412, 3.217, 6.891], [-14.968, 6.743, 7.039], [-0.928, 6.743, 7.039], [-7.948, 6.743, 7.039], [-4.608, 10.121, 7.264], [-11.628, 10.121, 7.264], [-1.436, 3.144, 7.264], [-9.464, 8.181, 7.472], [-16.483, 8.181, 7.472], [-2.444, 8.181, 7.472], [-6.464, 7.887, 8.03], [-13.484, 7.887, 8.03], [0.555, 7.887, 8.03], [-11.351, 6.031, 8.271], [2.688, 6.031, 8.271], [-4.332, 6.031, 8.271], [-11.624, 12.717, 8.809], [-1.433, 5.739, 8.809], [-8.453, 5.739, 8.809], [-9.413, 10.786, 9.06], [0.778, 3.809, 9.06], [-6.242, 3.809, 9.06], [-9.906, 7.17, 9.286], [-16.926, 7.17, 9.286], [-2.886, 7.17, 9.286], [-11.492, 10.659, 9.286], [-1.3, 3.682, 9.286], [-8.32, 3.682, 9.286], [-6.55, 10.526, 9.51], [-13.57, 10.526, 9.51], [-3.379, 3.549, 9.51], [-4.284, 8.647, 9.896], [-11.308, 8.644, 9.876], [-1.118, 1.659, 9.877], [-6.378, 8.5, 10.052], [-13.383, 8.507, 10.072], [-3.208, 1.513, 10.052], [-11.839, 4.978, 10.079], [2.174, 4.968, 10.092], [-4.831, 4.985, 10.072], [-8.469, 8.351, 10.307], [-15.476, 8.368, 10.245], [-1.448, 8.353, 10.287], [-13.269, 6.449, 10.547], [0.751, 6.436, 10.576], [-6.263, 6.449, 10.569], [-10.388, 6.14, 11.086], [-13.576, 13.104, 11.052], [-3.379, 6.132, 11.076], [-11.33, 11.277, 11.314], [-1.146, 4.33, 11.306], [-8.203, 4.346, 11.313], [-8.391, 10.975, 11.849], [1.774, 3.993, 11.915], [-5.243, 3.976, 11.838], [-6.214, 9.094, 12.073], [-13.26, 9.041, 12.092], [-3.061, 2.105, 12.06], [-9.87, 12.383, 12.333], [0.307, 5.431, 12.399], [-6.7, 5.418, 12.353], [-8.316, 8.932, 12.319], [-15.338, 8.932, 12.29], [-1.311, 8.924, 12.316], [-10.368, 8.775, 12.549], [-0.192, 1.766, 12.364], [-3.359, 8.751, 12.437], [-15.221, 6.917, 12.681], [-1.195, 6.886, 12.854], [-8.195, 6.891, 12.788], [-10.255, 6.746, 13.124], [3.799, 6.834, 13.135], [-3.268, 6.806, 13.148], [-4.766, 10.21, 13.044], [-11.862, 10.179, 13.068], [-1.595, 3.16, 13.08], [-12.321, 6.627, 13.239], [1.764, 6.641, 13.318], [-5.286, 6.621, 13.32], [-10.027, 4.703, 13.618], [-13.157, 11.762, 13.461], [-3.074, 4.662, 13.396], [-10.554, 11.441, 14.055], [-0.305, 4.288, 14.051], [-7.222, 4.317, 14.028], [-17.071, 15.474, 14.74], [-8.248, 11.926, 15.478], [-10.94, 14.681, 15.249], [-15.102, 19.85, 15.574], [-3.231, 9.354, 16.073], [-4.784, 12.689, 15.812], [-6.699, 16.05, 15.386], [-15.079, 10.661, 14.966], [-1.011, 11.72, 15.448], [-7.0, 8.63, 14.689], [-16.503, 17.726, 17.864], [-8.588, 14.529, 16.813], [-14.059, 16.769, 16.558], [-18.086, 15.3, 17.576], [-4.726, 10.894, 18.045], [-5.107, 15.116, 17.528], [-12.242, 12.258, 16.199], [-14.828, 13.932, 16.065], [-5.198, 7.38, 16.449], [-7.615, 10.687, 18.036], [-17.048, 13.131, 20.536], [-10.548, 9.642, 20.536], [-12.836, 13.131, 20.536], [-15.124, 16.62, 20.536], [-4.049, 6.154, 20.536], [-6.336, 9.642, 20.536], [-8.624, 13.131, 20.536], [-10.912, 16.62, 20.536], [-2.124, 9.642, 20.536], [-4.412, 13.131, 20.536], [-17.169, 15.457, 22.046], [-10.669, 11.968, 22.046], [-12.957, 15.457, 22.046], [-15.245, 18.946, 22.046], [-4.17, 8.48, 22.046], [-6.458, 11.968, 22.046], [-8.745, 15.457, 22.046], [-14.881, 11.968, 22.046], [-2.246, 11.968, 22.046], [-8.382, 8.48, 22.046], [-17.29, 17.783, 24.318], [-10.79, 14.294, 24.318], [-13.078, 17.783, 24.318], [-19.214, 14.294, 24.318], [-4.291, 10.805, 24.318], [-6.579, 14.294, 24.318], [-12.715, 10.805, 24.318], [-15.002, 14.294, 24.318], [-6.215, 7.317, 24.318], [-8.503, 10.805, 24.318], [-17.048, 13.131, 25.828], [-10.548, 9.642, 25.828], [-12.836, 13.131, 25.828], [-15.124, 16.62, 25.828], [-4.049, 6.154, 25.828], [-6.336, 9.642, 25.828], [-8.624, 13.131, 25.828], [-10.912, 16.62, 25.828], [-2.124, 9.642, 25.828], [-4.412, 13.131, 25.828]]}, "work_of_adhesion_is_capped": "The calculated work to part is larger than the metal's own work of cohesion, so the work of adhesion is the latter. The work to part is the interface's, and a margin of under about 0.1 J/m² doesn't settle which would break first.", "notes_on_the_results": {"warnings": ["The first layer's atoms have moved sideways against one another by 1.1 Å in rms, so that layer has turned or rearranged under the rest of the film, and the results are for that structure. In PET-MAD this placing takes 1.36 J/m² to part, against a median of 1.27 for all 16.", "The ceramic's top, from which the height is taken, is at its highest Mo, and 0.20 Å above the bare face's. Of the atoms in its outer 1 Å, 10 of 10 Mo have risen by 0.10 to 0.33 Å and 6 of 6 C have sunk by 0.11 to 0.25 Å.", "Relaxed from where they part, the two sides would give 2.26 J/m². The work to part is less, since a side lies lower when it's relaxed as it was first made.", "In every placing that PET-MAD tried, some atom left its layer, so this interface is not abrupt."]}, "run_times": ["search of a film's placings with PET-MAD (168 atoms): 332 s on 16 vCPUs (AMD EPYC).", "r²SCAN+rVV10 relaxation of a slab, 6 runs (60 to 168 atoms): 86 to 1,715 s each on 16 vCPUs (AMD EPYC, Intel Xeon)."]}